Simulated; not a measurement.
{"formula": "ZrTa5Ru6", "space_group": "P2/m", "property": "optical response and colour of a metal", "method": {"name": "r²SCAN", "program": "dft", "known_error": "In our tests on 21 metals, its reflectance near 633 nm missed the measured one by 4 percentage points in the median, but by 19 to 28 in copper, TiN and AuAl₂, and in an earlier test by 38 in VN."}, "notes": ["The spectrum is that of independent particles, without local fields or spin–orbit coupling. The free electrons' damping isn't calculated, but taken as 0.1 eV. The transitions between bands are smeared by 0.1 eV, and their lifetimes, which would smooth peaks and dips, are left out.", "A reflectance is a flat surface's at normal incidence, and the colour is that of its mirror reflection in daylight. They and ε are means over polarisations. The film is free-standing and has that mean ε, and the sunlight is AM1.5G. The sphere is far smaller than the wavelength, and a value for a range is a mean over photon energy. The dip is the lowest clear local minimum from 390 to 750 nm, and its place is only rough.", "The lowest plasmon is taken as the first energy at which ε₁ rises through zero with an ε₂ under 2, or under 5 if that zero is sharp. The strongest peak of energy loss can lie far higher. Over 8 eV ε₁ often grazes zero, so the plasmon can be many eV wide, and another zero could have counted. Its energy hasn't been tested against measurement."], "values": {"unscreened_plasma_energy_of_free_electrons_eV": 4.39, "least_unscreened_plasma_energy_over_polarisations_eV": 3.54, "polarisation_of_plasmon_and_onset": "in the direction in which the crystal conducts best", "lowest_plasmon_eV": 16.36, "interband_onset_eV": null, "reflectance_percent": {"450 nm": 55, "550 nm": 52, "633 nm": 54, "650 nm": 54}, "permittivity_at_633_nm": {"ε1": 6.5, "ε2": 25}, "dip_in_reflectance": {"wavelength_nm": 570, "reflectance_percent": 52}, "interband_ε2": {"0.5 eV": 46, "0.75 eV": 30, "1 eV": 38, "1.25 eV": 35, "1.5 eV": 29, "2 eV": 24, "3 eV": 25, "5 eV": 15}, "colour_CIELAB": {"L*": 78, "a*": 1, "b*": -2, "C*": 2}, "sunlight_absorbed_by_an_opaque_piece_percent": 42, "daylight_through_a_10_nm_film_percent": 18, "width_of_hyperbolic_range_eV": 0.0, "absorption_of_a_small_sphere_in_water_um2_per_um3": {"400 to 700 nm": 8.7, "700 to 1350 nm": 4.1}, "mean_interband_ε2_from_800_to_2500_nm": 34}, "structure": {"cell": {"a": 4.525, "b": 6.17, "c": 7.071, "beta": 104.13}, "sites": [["Zr", "1a", 0, 0, 0], ["Ta", "1b", 0, 0.5, 0], ["Ta", "2m", 0.3549, 0, 0.6542], ["Ta", "2n", 0.3551, 0.5, 0.6574], ["Ru", "2j", 0.5, 0.2555, 0], ["Ru", "4o", 0.1276, 0.2533, 0.3189]], "relaxed_in": "r²SCAN", "starting_structure": "a calculated one from the Alexandria database"}, "ground_state": {"method": "r²SCAN", "program": "dft", "energy_above_hull_meV_per_atom": 58, "magnetic_order": "none"}, "notes_on_the_results": {"notes": ["The free electrons' plasma energy is 4.39 eV (4.8 at 5° from a, 4.7 along b and 3.5 nearly perpendicular to the ab plane). The plasmon is given for light polarised in the direction in which the crystal conducts best. That polarisation's ε₁ first rises through zero at 0.90 eV, but with an ε₂ of 35 that is too damped to count as a plasmon. The lowest zero that is sharp, or has little loss, is the plasmon at 16.36 eV.", "For light polarised in the direction in which the crystal conducts best, the ε₂ of the transitions between bands is already over 1 at 0.3 eV, the lowest energy that is looked at, so no onset is given. A clear window, in which it stays under 1 just above the plasmon, is looked for only where the plasmon lies under 5 eV.", "At 633 nm, depending on the polarisation, the reflectance runs from 49 to 57%, a contrast of 8 points.", "The absorption of a small sphere of it in water has no strong, clear peak between 0.5 and 5 eV, but rises to 36 μm² per μm³ by 5 eV. The sphere's plasmon needs ε₁ near −3.5 and a small ε₂.", "From 3.32 eV to 3.78 eV, ε₁ is negative for one polarisation and positive for another, and that is the widest of several such stretches. But to count as hyperbolic it has to be larger in size than ε₂ in both, and no such range is 0.05 eV wide. Within that stretch it comes nearest at 3.52 eV, where ε is −2.1 + 23i along b and 2.4 + 25i at 48° from a."]}, "run_times": {"this_property": ["r²SCAN single point with independent-particle optics (12 atoms, 300 k-points, 75-point k-mesh for the optics, 206 bands, k·p interpolation between the k-points): 49 s on 16 vCPUs (AMD EPYC)."]}}